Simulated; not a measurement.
{"formula": "U2RhIn8", "space_group": "P4/mmm", "property": "magnetic ground state among collinear orders", "method": {"name": "r²SCAN", "program": "dft", "known_error": "On compounds of Ce, Yb and the actinides in our tests, it told rightly whether a magnet has a net moment or is an antiferromagnet in 29 of 41, and gave moments to 30 of 43 that have no magnetic order."}, "notes": ["The moments are spins alone, and a site's is that within a sphere whose radius is about 0.4 of its atom's shortest bond.", "The values with spin–orbit coupling rest on a further run, with no atom moved and the spins started along c. All the others leave it out.", "A partly filled 5f shell has several states in r²SCAN, and a calculation can end in one that is up to 0.1 eV per atom above the lowest, with another gap and another ranking of the magnetic orders. In our tests, r²SCAN's volumes for metals with moments on uranium ran from 4% too small to 7% too large.", "The moments on uranium are the spins alone, without the orbital moment, which opposes the spin and is usually as large or larger. The real moments on uranium, and their order, may be quite different, and in many such metals they vanish.", "The fillings of the 5f orbitals in these states weren't compared, so some of the difference between them may not be a coupling of the spins.", "DFT can miss strong correlation in the 5f bands of uranium, so the real states at the Fermi level may be quite different.", "r²SCAN can give a metal moments that are too large, or that the real one lacks, and can choose the wrong order."], "caution": "Some of these results are doubtful; see the notes after them.", "values": {"magnetic_order": "antiferromagnetic", "kind_of_order_is_decided_in_this_method": true, "net_moment_μB_per_formula_unit": 0.0, "site_moments_μB": {"U": [2.61, -2.61]}, "with_spin_orbit": {"sizes_of_spin_moments_μB": {"U": 2.46}}, "without_it_on_the_same_k_points": {"sizes_of_spin_moments_μB": {"U": 2.61}}, "list_of_orders": [{"order": "the ground state's order (spins opposed in all of the U–U pairs at 4.64 Å, none at 4.67 Å and all at 7.52 Å)", "energy_meV_per_magnetic_atom": -45}, {"order": "spins opposed in all of the U–U pairs at 4.64 Å, all at 4.67 Å and all at 7.52 Å", "energy_meV_per_magnetic_atom": -43}, {"order": "spins opposed in all of the U–U pairs at 4.64 Å, all at 4.67 Å and none at 7.52 Å", "energy_meV_per_magnetic_atom": -39}, {"order": "spins opposed in all of the U–U pairs at 4.64 Å, none at 4.67 Å and none at 7.52 Å", "energy_meV_per_magnetic_atom": -38}, {"order": "parallel spins", "energy_meV_per_magnetic_atom": 0}]}, "structure": {"cell": {"a": 4.634, "c": 12.2}, "sites": [["U", "2g", 0, 0, 0.3083], ["Rh", "1a", 0, 0, 0], ["In", "2e", 0, 0.5, 0.5], ["In", "2h", 0.5, 0.5, 0.3068], ["In", "4i", 0, 0.5, 0.1214]], "relaxed_in": "r²SCAN", "starting_structure": "a calculated one from the Materials Project"}, "measured": ["The measured magnetic order is antiferromagnetic, down to 2 K, by specific heat and magnetisation, on a single crystal (Bartha et al., arXiv:1501.02154, 2015).", "A real order can be non-collinear, or repeat over a longer distance than any of the few arrangements that are calculated."], "ground_state": {"method": "r²SCAN", "program": "dft", "energy_above_hull_meV_per_atom": 0}, "notes_on_the_results": {"notes": ["By their coarse meshes of k-points, the list's energies can be several meV off.", "Spins are opposed in all of the U–U pairs at 4.63 Å and in none at 4.68 Å. The spins form (111) layers 1.2 to 2.0 Å apart, two up and two down.", "This is the lowest state found from 13 collinear starts. The list's distances and energies, per U, are from rougher runs with fewer k-points, on the structure relaxed from parallel spins. With the two compared states relaxed and with the full k-points, this state lies 44 meV per U below parallel spins. The list leaves out further states, from −29 up."]}}